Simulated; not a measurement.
{"formula": "Ir4CuAl5", "space_group": "P4/mmm", "property": "plasma frequency and Fermi velocity", "method": {"name": "r²SCAN", "program": "The DFT code and BoltzTraP2 26.3.1", "known_error": "In our tests on 28 metals, its plasma frequencies missed the measured ones by 13% in the median and were mostly too high, most of all in the magnets Fe and FeSn, at 1.7 and 2.6 times the measured."}, "notes": ["BoltzTraP2 interpolated the bands from 387 irreducible k-points. The sums over the Fermi surface are at 300 K, without spin–orbit coupling. The plasma frequency is Drude's, unscreened. All electrons are taken to have one mean free path λ, which isn't calculated. Correlations that make electrons heavier are left out."], "structure": {"cell": {"a": 2.975, "c": 15.039}, "sites": [["Ir", "2g", 0, 0, 0.1974], ["Ir", "2g", 0, 0, 0.3997], ["Cu", "1a", 0, 0, 0], ["Al", "1d", 0.5, 0.5, 0.5], ["Al", "2h", 0.5, 0.5, 0.097], ["Al", "2h", 0.5, 0.5, 0.2983]], "relaxed_in": "r²SCAN", "starting_structure": "a calculated one from the Alexandria database"}, "values": {"plasma_frequency_eV": 3.9, "rms_fermi_velocity_1e5_m_per_s": 6.39, "resistivity_times_mean_free_path_1e-16_ohm_m2": 24.6, "lowest_plasma_frequency_eV": 3.88, "highest_plasma_frequency_eV": 3.94, "resistivity_times_mean_free_path_along_best_axis_1e-16_ohm_m2": 17.6, "resistivity_times_mean_free_path_along_worst_axis_1e-16_ohm_m2": 30.7}, "ground_state": {"method": "r²SCAN", "program": "dft", "energy_above_hull_meV_per_atom": 29, "magnetic_order": "none"}, "notes_on_the_results": {"notes": ["The plasma frequency is 3.88 eV in the ab plane and 3.94 along c, with a root mean square of 3.90. On their own k-mesh, these sums have 0.19 states per eV and atom at the Fermi level.", "The resistivity times λ is 30.7 × 10⁻¹⁶ Ω m² in the ab plane and 17.6 along c, with a harmonic mean of 24.6."]}, "run_times": {"this_property": ["r²SCAN single point with band energies (10 atoms, 507 k-points, bands at 70 k-points): 17 s on 4 vCPUs (AMD EPYC).", "r²SCAN single point with band energies, 4 runs (10 atoms, 507 k-points): from 5 s (bands at 156 k-points) to 11 s (bands at 320 k-points) on 16 vCPUs (AMD EPYC), summing to 35 s.", "BoltzTraP2, band interpolation and Boltzmann transport, 3 runs (10 atoms, 9 bands): from 16 s (70 irreducible k-points) to 20 s (387 irreducible k-points) on 4 vCPUs (AMD EPYC), summing to 53 s.", "Together these used 14 vCPU-minutes."]}}